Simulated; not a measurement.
{"formula": "AgRhO2", "space_group": "P6_3/mmc", "property": "effective masses", "method": {"name": "r²SCAN without spin–orbit coupling or phonons, as the bare bands' conductivity masses, averaged over each edge's carriers at 300 K", "program": "The DFT code and BoltzTraP2 26.3.1", "known_error": "We have no test on the edges of a gap that may lie between d levels, whose masses depend strongly on the functional."}, "notes": ["A carrier's mass is the harmonic mean over directions.", "The distance to the next band is the least at one k-point, among the states within 0.1 eV of the edge.", "Coordinates of k are in the reciprocal axes of the conventional cell.", "The remaining notes are on the crystal's structure and ground state.", "r²SCAN puts Cu's and Ag's filled d levels too high, so such a compound's gap is typically 0.8 to 1.5 eV too narrow, and can close."], "caution": "Some of these results are doubtful; see the notes after them.", "structure": {"cell": {"a": 3.075, "c": 12.457}, "sites": [["Ag", "2c", "1/3", "2/3", 0.25], ["Rh", "2a", 0, 0, 0], ["O", "4f", "1/3", "2/3", 0.0811]], "relaxed_in": "r²SCAN", "starting_structure": "a calculated one from the Alexandria database"}, "values": {"electron_mass_mₑ": 0.49, "electron_masses_by_direction_mₑ": {"in the ab plane": 0.52, "along c": 0.44}, "electron_density_of_states_mass_mₑ": 1.7, "effective_density_of_conduction_states_at_300_K_per_cm3": 5.4e+19, "conduction_bottom_at": "near k = (0.31, 0, 0)", "distance_to_the_next_conduction_band_eV": 0.97, "hole_mass_mₑ": 2.6, "hole_masses_by_direction_mₑ": {"in the ab plane": 2.9, "along c": 2.2}, "hole_density_of_states_mass_mₑ": 12, "effective_density_of_valence_states_at_300_K_per_cm3": 1.1e+21, "valence_top_at": "H", "distance_to_the_next_valence_band_eV": 0.0}, "ground_state": {"method": "r²SCAN", "program": "dft", "energy_above_hull_meV_per_atom": 0, "magnetic_order": "none"}, "notes_on_the_results": {"notes": ["Two bands meet at the valence top, to within 5 meV.", "The gap of these bands, 0.89 eV, is well under HSE06's with spin–orbit coupling, 2.11, but HSE06 can overstate the gaps of such compounds, so either may be the nearer."]}, "run_times": {"this_property": ["r²SCAN single point with band energies, 5 runs (8 atoms, 300 k-points): from 6 s (bands at 1 k-point) to 15 s (bands at 270 k-points) on 4 vCPUs (AMD EPYC), summing to 52 s.", "r²SCAN single point with band energies, 2 runs (8 atoms, 300 k-points, bands at 320 k-points): 7 to 10 s each on 16 vCPUs (AMD EPYC).", "BoltzTraP2, band interpolation and Boltzmann transport (8 atoms, 5 bands, 563 irreducible k-points): 67 s on 4 vCPUs (Intel Xeon).", "Together these used 12 vCPU-minutes."]}}